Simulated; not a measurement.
{"formula": "TaGeSi", "space_group": "P3_212", "property": "orbital make-up of the electronic states", "method": {"name": "r²SCAN, with Löwdin's projections of the states", "program": "our DFT code", "known_error": "In our tests on 61 crystals, our DFT code and VASP agreed within 0.05 eV on a centre and 1 point on a share nine times in ten, but another choice of orbitals often changes a share by 10 to 60% of itself, and typically moves a centre by 0.1 eV, or by 0.3 for an early metal's d and 0.7 for a metal's p."}, "notes": ["Our DFT code projects the states on free atoms' orbitals, made orthogonal by Löwdin's method, and our own script averages over energy, so counts and shares are approximate.", "A shell's centre is the mean energy of the middle 80% of its filled states, over all its element's atoms, and its marks are the means around their 10% and 90% points. Its count includes its share of the bonds, so a formally empty shell has one too.", "Energies are from the Fermi level, and states are counted down to −17 eV. A shell may have gaps between its marks, so its centre is a mean and needn't be a level. Weight in a distant band can pull a mark far out, and the centre too.", "Densities of states are of both spins, and are converged to about 5%, except beside narrow peaks and in dips. Those at the Fermi level are averaged over about 0.1 eV, so beside a steep edge they take in its tail.", "The rest of the states lies in shells that aren't named, such as most elements' outer s, or in no orbital, as between the atoms. Most metals' empty p shells aren't projected on, so their neighbours' counts and shares take in part of that weight.", "These states are calculated without spin–orbit coupling, which would split Ta 5d."], "values": {"filled_shells": {"Ta 5d": {"electrons_per_atom": 4.3, "centre_eV": -3.08, "lower_mark_eV": -7.8, "upper_mark_eV": -0.9}, "Ge 4s": {"electrons_per_atom": 1.3, "centre_eV": -9.35, "lower_mark_eV": -12.7, "upper_mark_eV": -3.8}, "Ge 4p": {"electrons_per_atom": 2.7, "centre_eV": -4.6, "lower_mark_eV": -9.8, "upper_mark_eV": -1.8}, "Si 3p": {"electrons_per_atom": 2.7, "centre_eV": -4.49, "lower_mark_eV": -10.1, "upper_mark_eV": -1.8}}, "states_at_the_fermi_level_per_eV_per_atom": 0.4, "mean_states_per_eV_per_atom_in_ranges_from_the_fermi_level": {"−1.5 to 0 eV": 0.27, "−0.3 to 0 eV": 0.33, "0 to 0.3 eV": 0.32, "0 to 1.5 eV": 0.31}, "shares_at_the_fermi_level_percent": {"Ta 5d": 66, "Ge 4p": 12, "Si 3p": 12, "Ge 4s": 3, "the rest": 7}, "states_at_the_fermi_level_per_eV_per_atom_of_its_element": {"Ta 5d": 0.79, "Ge 4s": 0.031, "Ge 4p": 0.14, "Si 3p": 0.14}}, "structure": {"cell": {"a": 4.873, "c": 6.654}, "sites": [["Ta", "3a", 0.1643, 0.8357, "2/3"], ["Ge", "3a", 0.5051, 0.4949, "2/3"], ["Si", "3a", 0.8271, 0.1729, "2/3"]], "relaxed_in": "r²SCAN", "starting_structure": "a calculated one from the Materials Project"}, "ground_state": {"method": "r²SCAN", "program": "our DFT code", "energy_above_hull_meV_per_atom": 84, "magnetic_order": "none"}, "notes_on_the_results": {"notes": ["Within 1.5 eV of the Fermi level the density of states, per eV and atom and averaged over about 0.1 eV, is highest (0.51) at +1.15 eV. It stays above half of that from +0.73 to +1.48 eV. Within 1.5 eV of the Fermi level it is lowest (0.16) at −0.50 eV."]}, "run_times": {"this_property": ["Our DFT code, r²SCAN single point with density of states (9 atoms, 486 k-points, 2,560-point k-mesh for the density of states): 35 s on 16 vCPUs (Intel Xeon)."]}}